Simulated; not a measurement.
{"formula": "SrCu2SiSe4", "space_group": "I222", "property": "electric field gradients and quadrupole couplings", "method": {"name": "r²SCAN", "program": "dft", "known_error": "In our tests on 74 crystals, 83 quadrupole couplings of various elements lay typically 10% from the measured ones, and within 25% four times in five, though small ones can be far off."}, "notes": ["The gradients are for atoms at rest. Vzz is the tensor's principal value of largest size. A coupling is the size of eQVzz/h, for the isotope's tabulated quadrupole moment Q (Stone, IAEA, INDC(NDS)-0833, 2021).", "The remaining notes are on the crystal's structure and ground state.", "r²SCAN puts Cu's and Ag's filled d levels too high, so such a compound's gap is typically 0.6 to 1.1 eV too narrow, and can close."], "caution": "The crystal's structure or ground state is in some doubt; see the notes after the results.", "values": {"sites": {"Sr": {"Vzz_1e21_V_per_m2": 1.94, "asymmetry": 0.78, "isotope": "87Sr", "quadrupole_coupling_size_MHz": 14.3, "highest_NQR_line_MHz": 2.26}, "Cu": {"Vzz_1e21_V_per_m2": -7.57, "asymmetry": 0.21, "Vzz_axis": "towards a neighbouring Se", "isotope": "63Cu", "quadrupole_coupling_size_MHz": 40.3, "highest_NQR_line_MHz": 20.3}, "Si": {"Vzz_1e21_V_per_m2": 0.28, "asymmetry": 0.17}, "Se": {"Vzz_1e21_V_per_m2": 23.5, "asymmetry": 0.56}}}, "structure": {"cell": {"a": 6.501, "b": 7.235, "c": 8.02}, "sites": [["Sr", "2a", 0, 0, 0], ["Cu", "4j", 0, 0.5, 0.1636], ["Si", "2c", 0, 0, 0.5], ["Se", "8k", 0.2045, 0.1816, 0.6646]], "relaxed_in": "r²SCAN", "starting_structure": "a calculated one, made by putting other elements into a structure from the Materials Project or the Crystallography Open Database and relaxing it with the learned potential PET-OMat"}, "ground_state": {"method": "r²SCAN", "program": "dft", "energy_above_hull_meV_per_atom": 45, "magnetic_order": "none"}, "notes_on_the_results": {"notes": ["By Löwdin's projections, Cu's d orbitals hold 9.83 electrons, and dxy + dx²−y² − (dxz + dyz)/2 − dz² is +0.10, with z along the axis of Vzz. These counts move charge from anions to cations, so they compare only between sites with like neighbours, and to about 0.03 electron. A positive imbalance makes Vzz more positive, but uneven p orbitals, which aren't counted, often outweigh it.", "The remaining notes are on the crystal's structure and ground state.", "Another structure of this formula, one from our own calculations in space group Ama2, lies 42 meV per atom below the crystal."]}, "run_times": {"this_property": ["r²SCAN single point with electric field gradients (8 atoms, 6×6×6 k-mesh): 15 s on 4 vCPUs (AMD EPYC).", "r²SCAN single point (8 atoms, 6×6×6 k-mesh): 22 s on 4 vCPUs (AMD EPYC).", "Together these used 2.5 vCPU-minutes."]}}